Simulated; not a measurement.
{"formula": "SrIrAl2", "space_group": "R-3m", "property": "Mössbauer parameters", "of": {"nucleus": "193Ir"}, "method": {"name": "r²SCAN", "program": "dft", "known_error": "These runs use's own PAW data, which differ from the ground state's."}, "notes": ["Spin–orbit coupling is left out, which can move the gradients at and beside Ir. In our tests it moved some heavy elements' by next to nothing, and Bi's in Bi₂Se₃ by over half."], "structure": {"cell": {"a": 4.291, "c": 16.988}, "sites": [["Sr", "3a", 0, 0, 0], ["Ir", "3b", 0, 0, 0.5], ["Al", "6c", 0, 0, 0.1943]], "relaxed_in": "r²SCAN", "starting_structure": "a calculated one from the Alexandria database"}, "values": {"sites": {"Ir": {"isomer_shift_mm_per_s": 0.73, "quadrupole_splitting_mm_per_s": 1.83, "Vzz_1e21_V_per_m2": 11.9, "asymmetry": 0, "Vzz_axis": "along c"}}}, "ground_state": {"method": "r²SCAN", "program": "dft", "energy_above_hull_meV_per_atom": 26, "magnetic_order": "none"}, "notes_on_the_results": {"notes": ["The parameters are for atoms at rest. Velocities are for the γ ray of 73 keV. The splitting has the sign of eQVzz, for the ground level's tabulated quadrupole moment Q of +751 mb (Stone, IAEA, INDC(NDS)-0833, 2021).", "By Löwdin's projections in the DFT code, Ir's d orbitals hold 8.21 electrons, and dxy + dx²−y² − (dxz + dyz)/2 − dz² is −0.07, with z along the axis of Vzz. These counts move charge from anions to cations, so they compare only between sites with like neighbours, and to about 0.03 electron. A positive imbalance makes Vzz more positive, but uneven p orbitals, which aren't counted, often outweigh it.", "The isomer shift is against Ir metal, from the density at the nucleus by a straight line that is fitted to the measured shifts of 7 sites. So few sites make the known error itself unsure, and five of them are complex ions, which we calculated in salts of our own choice.", "The remaining notes are on the crystal's structure and ground state.", "The crystal lies 26 meV per atom above another structure of this formula, one built by analogy with a form of SrIrIn₂, in space group Cmcm."]}, "run_times": {"this_property": ["r²SCAN single point with electric field gradients (4 atoms, 12,544 k-points): 77 s on 4 vCPUs (Intel Xeon).", "r²SCAN single point with electric field gradients on a coarser k-mesh as a check (4 atoms, 5,324 k-points): 21 s on 4 vCPUs (Intel Xeon).", "r²SCAN single point (4 atoms, 2,560 k-points): 17 s on 4 vCPUs (Intel Xeon).", "Together these used 7.7 vCPU-minutes."]}}